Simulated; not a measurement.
{"formula": "MgAl2Se4", "space_group": "R-3m", "property": "Seebeck coefficient against doping and temperature", "of": {"carriers": "holes"}, "method": {"name": "Boltzmann equation at a constant relaxation time, on HSE06's bands with spin–orbit coupling, as our own script fitted them to its levels and r²SCAN's", "program": "The DFT code and BoltzTraP2 26.3.1", "known_error": "In our only tests with gaps over 1 eV in r²SCAN, on three oxides and TiCoSb, whose gaps reach 2.2 eV, it fell short of all 14 measured coefficients, typically by a third. Our checks add no k-points between the lines that a note describes, so a value can occasionally be off by several times what they show, above all where many bands cross near an edge, as in a supercell."}, "notes": ["Each mass is that of one parabolic band with as many holes and the same conductivity or Seebeck coefficient.", "While one sign of carrier conducts, the coefficient depends on how the relaxation time changes with energy, and not on its length. The second set of values has scattering in proportion to the density of states, which in doped crystals missed measurements by more, nearly always falling short, and sometimes had the wrong sign.", "Doping only moves the Fermi level in the static crystal's bands, which is crude at 10²¹ per cm³. Phonon drag and polarons are left out, and whether the crystal can be so doped or so heated isn't calculated.", "The remaining notes are on the crystal's structure and ground state.", "The gap in r²SCAN+rVV10 is typically 20 to 30% too narrow, by our tests."], "caution": "Some of these results are doubtful; see the notes after them.", "structure": {"cell": {"a": 3.875, "c": 38.693}, "sites": [["Mg", "3a", 0, 0, 0], ["Al", "6c", 0, 0, 0.2372], ["Se", "6c", 0, 0, 0.1234], ["Se", "6c", 0, 0, 0.2962]], "relaxed_in": "r²SCAN+rVV10", "starting_structure": "a calculated one from the Materials Project"}, "values": {"net_doping_per_cm3": [1e+18, 1e+19, 1e+20, 1e+21], "seebeck_coefficient_microvolt_per_K": {"300 K": [497, 299, 115, 55], "600 K": [596, 398, 213, 106], "900 K": [675, 478, 288, 146]}, "seebeck_coefficient_with_scattering_by_density_of_states_microvolt_per_K": {"300 K": [468, 270, 75, 32], "600 K": [541, 343, 151, 63], "900 K": [602, 404, 214, 92]}, "seebeck_coefficient_by_axis_microvolt_per_K": {"a": {"300 K": [497, 299, 115, 55], "600 K": [595, 398, 213, 105], "900 K": [675, 478, 288, 146]}, "c": {"300 K": [null, null, null, null], "600 K": [null, null, null, null], "900 K": [null, null, null, null]}}, "conductivity_over_relaxation_time_1e18_per_ohm_m_s": {"300 K": [0.026, 0.26, 2.1, 12], "600 K": [0.018, 0.18, 1.7, 13], "900 K": [0.016, 0.16, 1.5, 13]}, "conductivity_over_relaxation_time_by_axis_1e18_per_ohm_m_s": {"a": {"300 K": [0.039, 0.38, 3.1, 18], "600 K": [0.028, 0.27, 2.5, 19], "900 K": [0.023, 0.23, 2.2, 20]}, "c": {"300 K": [null, null, null, null], "600 K": [null, null, null, null], "900 K": [null, null, null, null]}}, "undoped_seebeck_coefficient_microvolt_per_K": {"900 K": -903}, "undoped_seebeck_coefficient_with_scattering_by_density_of_states_microvolt_per_K": {"900 K": -1085}, "undoped_seebeck_coefficient_by_axis_microvolt_per_K": {"a": {"900 K": -856}, "c": {"900 K": -1173}}, "undoped_conductivity_over_relaxation_time_1e18_per_ohm_m_s": {"900 K": 2.9e-05}, "undoped_conductivity_over_relaxation_time_by_axis_1e18_per_ohm_m_s": {"a": {"900 K": 3.7e-05}, "c": {"900 K": 1.3e-05}}, "undoped_carriers_of_each_sign_per_cm3": {"900 K": 240000000000000.0}, "fermi_level_below_the_valence_band_top_eV": {"300 K": [-0.1, -0.04, 0.04, 0.23], "600 K": [-0.25, -0.13, 0.0, 0.22], "900 K": [-0.43, -0.25, -0.06, 0.2]}, "conductivity_mass_in_electron_masses": {"300 K": [1.1, 1.1, 1.4, 2.3], "600 K": [1.5, 1.5, 1.7, 2.2], "900 K": [1.8, 1.8, 1.9, 2.1]}, "seebeck_mass_in_electron_masses": {"300 K": [1.0, 1.0, 0.92, 1.8], "600 K": [1.1, 1.1, 1.2, 1.9], "900 K": [1.4, 1.4, 1.4, 2.0]}, "highest_power_factor_over_relaxation_time_1e10_W_per_m_K2_s": {"300 K": 3.6, "600 K": 14, "900 K": 29}, "doping_at_that_power_factor_per_cm3": {"300 K": 1e+21, "600 K": 1e+21, "900 K": 1e+21}, "seebeck_coefficient_at_that_power_factor_microvolt_per_K": {"300 K": 55, "600 K": 106, "900 K": 146}, "with_a_coefficient_of_at_least_100_microvolt_per_K": {"highest_power_factor_over_relaxation_time_1e10_W_per_m_K2_s": {"300 K": 3.2}, "doping_at_that_power_factor_per_cm3": {"300 K": 4e+19}, "seebeck_coefficient_at_that_power_factor_microvolt_per_K": {"300 K": 178}}, "gap_of_these_bands_eV": 1.95}, "ground_state": {"method": "r²SCAN+rVV10", "program": "dft", "energy_above_hull_meV_per_atom": 23, "magnetic_order": "none"}, "notes_on_the_results": {"notes": ["The bands are r²SCAN's, corrected by a fit to HSE06's own levels at 52 k-points. Near the edges the fit misses a point that is left out of it by about 1 meV, on average.", "The bands have a gap of 1.95 eV, against a gap of 1.65 eV in r²SCAN with spin–orbit coupling.", "The sums count the calculated bands' states within 1.2 eV of the band edges, with BoltzTraP2's limit on the Fermi function's argument (fd._FD_XMAX) set to 60. For the second set, our script finds the mean squared velocity at each energy in bins of 0.005 meV, on up to eight randomly shifted k-meshes.", "BoltzTraP2 interpolated the bands from 1,146 k-points that symmetry leaves distinct, and misses further points near the edges by about 1 meV. The crystal's lattice planes lie up to 12.9 Å apart, so each k-point near a band edge was put on a line of 16 across the zone, at right angles to those planes. As a check, the sums were repeated with lines of half as many, and with a Fourier series that is smoother from one line to the next, each time with other random shifts. That changes the given tables of Seebeck coefficients and conductivities by 5% or less, with a coefficient's size taken as at least 86 μV/K and at most 500. Any that it changes by over 5%, or doesn't give, is null, as is an axis's coefficient wherever its conductivity is. So is any mass or power factor that rests on one, or itself changes by over 10%, or whose best doping isn't settled. The values along an axis are null wherever it conducts under 2% as well as the best, since the fit's errors of a few meV can exceed the bands' own dispersion along it.", "The undoped values hang on the gap, and the coefficient above all on the assumption that electrons and holes have the same relaxation time. At 900 K they hold only for a perfect crystal, since a real one's defects can outnumber so few carriers. At 300 and 600 K so few carriers cross the gap that they aren't given.", "The values without an axis are for grains of all orientations side by side. It can conduct under 5% as well along c as it does at best, so the coefficient there is of little use.", "The highest power factor is sought among the dopings of 10¹⁷ to 10²¹ per cm³ that give the coefficient the carriers' own sign, and leave the Fermi level within 0.5 eV of the gap. At 300, 600 and 900 K it is still rising at one of those limits. At 300 K its coefficient is under 100 μV/K in size, so the carriers' own conduction of heat would leave a poor thermoelectric.", "The remaining notes are on the crystal's structure and ground state.", "The crystal lies 23 meV per atom above another structure of this formula, one built by analogy with a form of ZnAl₂Se₄, in space group I-4."]}, "run_times": {"this_property": ["r²SCAN single point, 2 runs (7 atoms): 10 s (256 k-points) and 11 s (64 k-points) on 4 vCPUs.", "r²SCAN single point with band energies, 2 runs (7 atoms, 64 k-points): 8 s (bands at 3 k-points) and 9 s (bands at 59 k-points) on 4 vCPUs (AMD EPYC).", "r²SCAN+SOC single point with band energies, 9 runs (7 atoms, 64 k-points): from 10 s (bands at 30 k-points) to 36 s (bands at 163 k-points) on 16 vCPUs, summing to 3.6 min.", "r²SCAN+SOC single point with band energies, 3 runs (7 atoms, 64 k-points): from 13 s (bands at 3 k-points) to 16 s (bands at 9 k-points) on 4 vCPUs (AMD EPYC), summing to 44 s.", "Gaussian-process model of a hybrid's correction to the bands, 3 runs: 1 s each on 4 vCPUs (AMD EPYC), summing to 3 s.", "HSE06+SOC single point with band energies, 2 runs (7 atoms, 25 k-points, light settings): 72 s (bands at 20 k-points) and 1.9 min (bands at 27 k-points) on 16 vCPUs (AMD EPYC).", "BoltzTraP2, band interpolation and Boltzmann transport, 3 runs (7 atoms, 6 bands): from 30 s to 50 s (both of those: 1,146 irreducible k-points) on 4 vCPUs (AMD EPYC), summing to 1.9 min.", "Together these used 2.0 vCPU-hours."]}}